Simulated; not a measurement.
{"property": "formation energy and charge levels of a defect in a 2D semiconductor or insulator", "host": "monolayer MoSe₂ (2H)", "formula": "MoSe2", "defect": "F on a site of Se", "symbol": "F_Se", "series": ["Atoms on a site of Se, in monolayer MoSe₂, with what is put in changing", "Monolayers with F on the site of an anion, with the host changing"], "method": "Plane-wave PAW DFT in our DFT code, on a free-standing monolayer that repeats only in its plane, with no symmetry and no vibrations. r²SCAN+rVV10 made 74 rough relaxations in a cell of 48 sites at one k-point, from different sites, remade bonds, random moves and net spins, and from the lowest neutral shapes among 120 relaxations in the learned potential PET-MAD and in another. r²SCAN+rVV10 relaxed the lowest few at each charge in the main cell of 108 sites at Γ, and HSE06, which has no dispersion here, relaxed the lowest few of those, and each charge's shape at the next. r²SCAN+rVV10 also tried HSE06's lowest. rev-vdW-DF2 relaxed only r²SCAN+rVV10's lowest, or failing that HSE06's. Each of these three functionals has its own lattice, which is held. Forces were brought under 0.025 eV/Å. The charges from −2 to +2 were tried. The screened hybrid is a single point on HSE06's structure. It is r²SCAN with a share of exact exchange that follows the sheet's calculated screening, from 6% at short range to 100% at long range. Spin–orbit coupling is only in the values that name it, which are single points with any moment along the normal. Each listed charge's lowest state in the main cell was tested by our DFT code's search for lower electronic states. A charged cell is corrected to a lone defect by our own form of the dielectric-slab correction (after Komsa and others, Phys. Rev. X 4, 031044), with r²SCAN+rVV10's static polarisabilities and the far atoms' potentials.", "lab_check_and_known_error": "This kind missed its lab check for levels, sites and ionisation energies, and passed it for the type of doping. The levels were measured by tunnelling in Mo and W dichalcogenides on substrates, while these sheets are free, and are themselves uncertain by 0.1 to 0.35 eV. With spin–orbit shifts added, HSE06's one-electron levels missed 21 measured depths by 0.30 eV on average (14% of the gap, against a mark of 10%), mostly by being shallower, and ordered 87% of clearly different pairs rightly. Its charge transition levels missed 12 by 0.29 eV (15%), the screened hybrid's by 0.27 (14%), and both ordered only 55% rightly. HSE06 had the measured type of doping in 24 of 26 cases, and the site, shape or spin in 10 of 14, some of them measured on thicker crystals, and two hosts' ionisation energies missed by 3% on average. Before doubtful measurements were set aside those were 25 of 29, 10 of 15 and, for three hosts, 6%. No formation energy was checked against a measurement. In r²SCAN+rVV10, and mostly in Mo and W dichalcogenides, a cell about twice as large moved formation energies and levels by 0.02 eV on average (under 1% of the mean energy or gap), though a shallow carrier's can move by 0.2. In that functional VASP repeated 49 formation energies to 0.02 eV on average (0.7% of their mean size), and 99 levels to under 0.01 eV (0.3% of the gap). In 59 cases from across this kind, a search with three times the starts found an HSE06 state that was over 0.1 eV lower (4% of a typical gap) at 10 of 195 charges, by up to 0.85 eV, though at none in a Mo or W dichalcogenide.", "definitions": "A defect counts as named while its guests stay near their sites and no other atom leaves its own by most of a bond. Other defects of the same atoms, such as swaps, weren't searched in full. Charge transition levels are thermodynamic, between the lowest shapes and spins found at each charge, and include the weakly screened energy of charging a sheet in vacuum. Of the band gaps, only the screened hybrid's and G₀W₀'s have that energy too, so a level just beyond another method's edge (a negative depth) can be inside a free sheet's gap. The screened hybrid's depths can be a few tenths of an eV too large, as its gap is mostly wider than G₀W₀'s and lacks spin–orbit coupling. A substrate or a dielectric would narrow the gap, and make donors and acceptors shallower. A carrier spreads over the cell if its mean weight on the outer half of the atoms is over 60% of that on all. A charge that is only such a carrier isn't counted, and a method that doesn't hold a charge has no value for its levels. A defect that is positive at mid-gap acts as a donor, and one that is negative as an acceptor, while a neutral one may still be a deep trap. There two charges are given where a level lies within 0.1 eV, and a neutral defect's spread carrier counts as given up. The screening length is 2π times the in-plane polarisability. One-electron levels are Kohn–Sham eigenvalues above that method's valence band, aligned by the far atoms with no charge correction. They're among the ten bands on either side of the last filled one, less those that spread over the cell. Without spin or spin–orbit coupling each holds two electrons. HSE06's solid reservoirs have r²SCAN+rVV10's cells, which are scaled to its own minimum unless they hold layers, chains or molecules. In a limit that is rich in one of the host's elements, the monolayer sets the other's, and no further compound is considered. A method in which the monolayer is unstable against its elements has no such limits. Heights count from the bent sheet, and nearest atoms are in Å from the defect's middle, with z along the normal. Moments are Hirshfeld's. A small v is a vacancy.", "notes": ["F_Se(-1) has another spin within 0.05 eV in HSE06, so its spin is undecided.", "F_Se(-1) has opposed moments in HSE06, which favours them, so it may be a broken-symmetry stand-in for the true spin state. Its largest moment is 0.9 μB there, and 0.8 in r²SCAN+rVV10.", "At the charge +2, r²SCAN+rVV10 didn't hold a further hole at the defect.", "At the charge -2, HSE06 didn't hold a further electron at the defect.", "In HSE06 the charge -1 is stable over less than 0.15 eV, which is within the method's error."], "host_values": {"lattice_constants_Å": {"HSE06": [3.281], "r²SCAN+rVV10": [3.304], "rev-vdW-DF2": [3.304]}, "bonds_in_HSE06_Å": {"Mo–Se": [2.51]}, "band_gap_eV": {"HSE06": 1.98, "screened hybrid": 2.44, "r²SCAN+rVV10": 1.57, "rev-vdW-DF2": 1.49, "r²SCAN+rVV10 with spin–orbit coupling": 1.46, "G₀W₀ from r²SCAN, on HSE06's structure": 2.18}, "valence_band_from_the_vacuum_eV": {"HSE06": -5.72, "screened hybrid": -5.99, "r²SCAN+rVV10": -5.58, "rev-vdW-DF2": -5.53, "r²SCAN+rVV10 with spin–orbit coupling": -5.48}, "static_screening_length_in_r²SCAN+rVV10_Å": 49.5, "carriers_trapped_by_the_perfect_sheet": {"about": "In the same cells and methods, the sheet with no defect was searched for a pair of holes or of electrons that traps itself, from joined atoms and broken bonds, and in HSE06 for a single carrier, from a few distortions. A positive depth means that they are lower trapped than in the band, and a negative one that the state is metastable. No barrier to trapping was calculated, and none of this was checked against a measurement.", "states": [{"carriers": "an electron", "structure_in_HSE06": "No bond is made or broken. The largest moment is 0.53 μB, on Mo.", "transition": "(0/-1)", "below_the_conduction_band_eV": {"HSE06": -0.29, "screened hybrid": -0.07}}]}, "formation_energy_eV_per_formula_unit": {"HSE06": -2.31, "r²SCAN+rVV10": -2.05, "rev-vdW-DF2": -1.85}}, "formation_energy_when_neutral_eV": {"from F₂ gas and solid Se (P3_121)": {"HSE06": -0.51, "r²SCAN+rVV10": -0.86, "rev-vdW-DF2": -0.67}, "on the two limits": "They are lower bounds, since a guest's own compounds with the host's elements may form first, which can raise them by several eV.", "Mo-rich, with F from F₂ gas": {"HSE06": -1.67, "r²SCAN+rVV10": -1.89, "rev-vdW-DF2": -1.6}, "Se-rich, with F from F₂ gas": {"HSE06": -0.51, "r²SCAN+rVV10": -0.86, "rev-vdW-DF2": -0.67}}, "charge_with_the_Fermi_level_at_mid_gap": {"HSE06": "+1 or 0", "screened hybrid": "+1 or 0", "r²SCAN+rVV10": "+1 or 0", "rev-vdW-DF2": "+1 or 0"}, "charges_stable_within_the_gap": {"HSE06": [1, 0, -1], "screened hybrid": [1, 0, -1]}, "charge_transition_levels": [{"transition": "(+1/0)", "from_the_vacuum_eV": {"HSE06": -4.83, "screened hybrid": -4.78, "r²SCAN+rVV10": -4.81, "rev-vdW-DF2": -4.76, "r²SCAN+rVV10 with spin–orbit coupling": -4.8}, "above_the_valence_band_eV": {"HSE06": 0.89, "screened hybrid": 1.2, "r²SCAN+rVV10": 0.77, "rev-vdW-DF2": 0.77, "r²SCAN+rVV10 with spin–orbit coupling": 0.68}, "below_the_conduction_band_eV": {"HSE06": 1.09, "screened hybrid": 1.23, "r²SCAN+rVV10": 0.8, "rev-vdW-DF2": 0.72, "r²SCAN+rVV10 with spin–orbit coupling": 0.78}}, {"transition": "(0/-1)", "from_the_vacuum_eV": {"HSE06": -3.81, "screened hybrid": -3.78, "r²SCAN+rVV10": -3.82, "rev-vdW-DF2": -3.8, "r²SCAN+rVV10 with spin–orbit coupling": -3.82}, "above_the_valence_band_eV": {"HSE06": 1.91, "screened hybrid": 2.21, "r²SCAN+rVV10": 1.76, "rev-vdW-DF2": 1.73, "r²SCAN+rVV10 with spin–orbit coupling": 1.66}, "below_the_conduction_band_eV": {"HSE06": 0.06, "screened hybrid": 0.23, "r²SCAN+rVV10": -0.19, "rev-vdW-DF2": -0.24, "r²SCAN+rVV10 with spin–orbit coupling": -0.2}}], "agreement_of_the_methods": "HSE06, r²SCAN+rVV10 and rev-vdW-DF2 agree on the sign of the formation energy from the elements, and span 0.35 eV, or 41% of the largest. HSE06, screened hybrid, r²SCAN+rVV10 and rev-vdW-DF2 agree on its charge at mid-gap, though a level lies close to there. From the vacuum, the 4 functionals' (+1/0) levels span 0.07 eV, or 4% of HSE06's gap. From the vacuum, the 4 functionals' (0/-1) levels span 0.04 eV, or 2% of HSE06's gap.", "states": [{"charge": 1, "method": "HSE06", "net_spin_μB": 0, "structure": "One F lies 0.50 Å inwards from a site of Se, with 3 Mo at 2.20 Å.", "Bader_charges_e": ["F -0.74"], "one_electron_levels_in_the_gap_eV": {"HSE06": ["1.80 (×2): empty, 77% on Mo, 21% on Se", "1.90: empty, 64% on Mo, 27% on Se, 9% on F"], "r²SCAN+rVV10 with spin–orbit coupling": ["1.26 (×4): empty", "1.32 (×2): empty"]}, "charge_correction_eV": 0.71, "nearest_atoms": ["F 0.00 0.00 1.10", "Mo 1.61 0.93 -0.08", "Mo 0.00 -1.86 -0.08", "Mo -1.61 0.93 -0.08", "Se 0.00 0.00 -1.78", "Se 1.60 -2.79 1.61", "Se 3.22 0.01 1.61", "Se 1.62 2.78 1.61", "Se -3.22 0.01 1.61", "Se -1.60 -2.79 1.61", "Se -1.62 2.79 1.61"]}, {"charge": 0, "method": "HSE06", "net_spin_μB": 1, "structure": "One F lies 0.38 Å inwards and 0.30 Å sideways from a site of Se, with 2 Mo at 2.14 Å. From it, that site's other neighbours are 1 Mo at 2.69 Å.", "largest_moments_μB": ["Mo 0.88", "F 0.05"], "Bader_charges_e": ["F -0.75"], "one_electron_levels_in_the_gap_eV": {"HSE06": ["0.41: up, filled, 65% on Mo, 28% on Se, 7% on F"], "r²SCAN+rVV10 with spin–orbit coupling": ["0.59: filled"]}, "nearest_atoms": ["F 0.00 0.00 1.22", "Mo -0.23 -1.71 -0.04", "Mo 1.36 1.05 -0.04", "Mo -1.97 1.14 -0.20", "Se -0.28 0.16 -1.73", "Se 1.37 -2.67 1.63", "Se 3.00 0.14 1.63", "Se 1.34 2.93 1.62", "Se -1.87 -2.63 1.62", "Se -3.48 0.17 1.57", "Se -1.89 2.93 1.57", "Mo 3.01 -1.74 -0.03"]}, {"charge": -1, "method": "HSE06", "net_spin_μB": 2, "structure": "One F lies 0.42 Å inwards and 0.36 Å sideways from a site of Se, with 2 Mo at 2.17 Å. From it, that site's other neighbours are 1 Mo at 2.70 Å.", "largest_moments_μB": ["Mo 0.91", "Mo 0.67", "Mo 0.66", "Mo -0.31", "Mo -0.09", "Mo -0.09", "F 0.09"], "Bader_charges_e": ["F -0.77"], "one_electron_levels_in_the_gap_eV": {"HSE06": ["0.53: up, filled, 66% on Mo, 26% on Se, 7% on F", "1.01: up, filled, 69% on Mo, 28% on Se", "0.19: down, filled, 72% on Mo, 25% on Se"], "r²SCAN+rVV10 with spin–orbit coupling": ["0.74: filled", "1.20: filled"]}, "charge_correction_eV": 0.73, "nearest_atoms": ["F 0.00 0.00 1.19", "Mo 1.33 1.18 -0.04", "Mo -0.37 -1.75 -0.04", "Mo -2.01 1.16 -0.18", "Se -0.30 0.17 -1.71", "Se 1.31 -2.65 1.62", "Se 2.95 0.19 1.62", "Se -1.93 2.95 1.57", "Se -3.53 0.19 1.57", "Se 1.30 3.01 1.65", "Se -1.96 -2.64 1.66", "Mo 3.00 -1.73 -0.01"], "next_states_found": [{"higher_by_eV": {"HSE06": 0.01}, "net_spin_μB": 2, "structure": "One F lies 0.28 Å inwards and 0.30 Å sideways from a site of Se, with 1 Mo at 2.06 Å. From it, that site's other neighbours are 2 Mo at 2.57 and 2.59 Å."}, {"higher_by_eV": {"HSE06": 0.05}, "net_spin_μB": 0, "structure": "One F lies 0.25 Å inwards and 0.34 Å sideways from a site of Se, with 1 Mo at 2.05 Å. From it, that site's other neighbours are 2 Mo at 2.62 Å. Its moments are opposed (a broken-symmetry state), so this isn't a true gap between multiplets."}]}], "run_times": ["r²SCAN+rVV10 single point in our DFT code (48 atoms): 16 s on 4 vCPUs (AMD EPYC).", "r²SCAN+rVV10 rough relaxations of the search, up to eight in turn, in our DFT code, 20 runs (48 atoms): 35 to 2,817 s each on 4 vCPUs (AMD EPYC, Intel Xeon).", "relaxations with a learned potential, and not DFT (48 atoms): 15 s on one shared H100.", "relaxations with the learned potential PET-MAD, and not DFT (48 atoms): 60 s on 16 vCPUs (Intel Xeon).", "r²SCAN+rVV10 single point in our DFT code, 5 runs (108 atoms): 47 to 114 s each on 16 vCPUs (AMD EPYC).", "r²SCAN+rVV10 relaxation in our DFT code, 11 runs (108 atoms): 61 to 1,127 s each on 16 vCPUs (AMD EPYC, Intel Xeon).", "HSE06 single point in our DFT code (108 atoms): 20 s on one H200.", "HSE06 relaxation in our DFT code, 4 runs (108 atoms): 13 to 47 s each on one H100.", "HSE06 relaxation in our DFT code, 6 runs (108 atoms): 19 to 36 s each on one H200.", "HSE06 search for a lower electronic state in our DFT code, 3 runs (108 atoms): 56 to 75 s each on one H200.", "r²SCAN+rVV10 search for a lower electronic state in our DFT code, 5 runs (108 atoms): 240 to 2,261 s each on 16 vCPUs (AMD EPYC, Intel Xeon).", "screened hybrid single point in our DFT code (108 atoms): 43 s on one H200.", "screened hybrid single point with a search for a lower electronic state in our DFT code, 2 runs (108 atoms): 54 to 125 s each on one H100.", "rev-vdW-DF2 single point in our DFT code (108 atoms): 37 s on 16 vCPUs (AMD EPYC).", "rev-vdW-DF2 relaxation with a search for a lower electronic state in our DFT code, 3 runs (108 atoms): 57 to 326 s each on 16 vCPUs (AMD EPYC).", "r²SCAN+rVV10 spin–orbit single point in our DFT code (108 atoms): 20 s on one H200.", "r²SCAN+rVV10 spin–orbit single point with a search for a lower electronic state in our DFT code (108 atoms): 30 s on one H100.", "r²SCAN+rVV10 spin–orbit single point with a search for a lower electronic state in our DFT code, 2 runs (108 atoms): 49 to 60 s each on one H200.", "HSE06 search for a lower electronic state in our DFT code (108 atoms): 64 s on one H100.", "screened hybrid single point with a search for a lower electronic state in our DFT code (108 atoms): 156 s on one H200."]}